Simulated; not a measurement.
{"formula": "La3Y4Ag", "space_group": "P4/mmm", "property": "relaxed structure and formation energy", "method": {"name": "r²SCAN", "program": "dft", "known_error": "On alloys and other crystals with few anions or none in our tests, it missed measured formation enthalpies by 0.05 eV per atom and volumes by 1.5% on average. Its competing phases and elements may have used any of our builds. Put on one zero, their energies agreed within 0.13 meV per atom in nine of ten, but about one magnetic run in fifty ended in another state."}, "notes": ["A learned potential took the relaxation's first steps, and DFT finished it. No distortion of lower symmetry was looked for, except any that an order of spins or orbitals brings, so the crystal may be unstable against one.", "The hull is built from a list of measured and predicted phases of these elements, in the same method. Most of those were relaxed by a learned potential and then loosely by DFT, which in a few left the potential's cell as it was.", "In our tests the cohesive energies of 22 transition metals missed by 0.4 eV per atom on average, and a compound carries its elements' errors in proportion.", "The states at the Fermi level are averaged over about 0.1 eV.", "A label such as La1 counts that element's sites, in the structure's order.", "The formation energy is relative to double hcp La, hcp Y (ferromagnetic in r²SCAN, unlike the real metal; the moments lower that metal by about 40 meV per Y atom) and fcc Ag.", "Our list of phases has no other structure of this formula, so none was compared.", "r²SCAN can give a metal moments that are too large, or that the real one lacks, and can choose the wrong order."], "values": {"formation_energy_eV_per_atom": -0.064, "energy_above_hull_meV_per_atom": 19, "cohesive_energy_eV_per_atom": 3.96, "band_gap_eV": 0.0, "states_at_fermi_level_per_eV_per_atom": 0.75, "unenhanced_sommerfeld_coefficient_mJ_per_K2_per_mol_of_atoms": 1.76, "density_g_per_cm3": 5.61, "volume_Å3_per_atom": 32.56, "magnetic_order": "antiferromagnetic", "kind_of_order_is_decided_in_this_method": true, "net_moment_μB_per_formula_unit": 0.0, "dimensions_of_bonding": 3, "is_polar": false, "nearest_neighbours_Å": {"Y–Ag": 3.16, "La–Y": 3.65}, "neighbours": {"La1": "8 Y at 3.65 Å and 4 La at 3.75 Å [cuboctahedron]", "La2": "8 Y (4 at 3.65 and 4 at 3.66 Å) and 4 La at 3.75 Å", "Y1": "8 La at 3.65 Å and 4 Y at 3.75 Å [cuboctahedron]", "Y2": "4 Ag at 3.16 Å, 5 Y (1 at 3.43 and 4 at 3.75 Å) and 4 La at 3.66 Å", "Ag": "8 Y at 3.16 Å [cube]"}, "shortest_distances_of_other_pairs_Å": {"Ag–Ag": 3.75}, "lowest_mixture_of_other_formulas": [{"formula": "Y2Ag", "space_group": "Pnma", "share_of_atoms": 0.375, "formation_energy_eV_per_atom": -0.221, "structure_is_by_analogy": true}, {"formula": "La", "share_of_atoms": 0.375}, {"formula": "Y", "share_of_atoms": 0.25}], "energy_above_that_mixture_meV_per_atom": 19}, "structure": {"cell": {"a": 3.749, "c": 18.529}, "sites": [["La", "1a", 0, 0, 0], ["La", "2g", 0, 0, 0.2709], ["Y", "2h", 0.5, 0.5, 0.1357], ["Y", "2h", 0.5, 0.5, 0.4074], ["Ag", "1b", 0, 0, 0.5]], "relaxed_in": "r²SCAN", "before_relaxation": {"source": "a calculated one from the Alexandria database", "space_group": "P4/mmm", "cell": {"a": 3.696, "c": 18.821}, "sites": [["La", "1a", 0, 0, 0], ["La", "2g", 0, 0, 0.2714], ["Y", "2h", 0.5, 0.5, 0.1353], ["Y", "2h", 0.5, 0.5, 0.4061], ["Ag", "1b", 0, 0, 0.5]]}}, "run_times": {"relaxation_and_ground_state": ["The learned potential PET-MAD, first guess at the structure, which DFT may not use (8 atoms): 13 s on 4 vCPUs (AMD EPYC).", "r²SCAN single point, 15 runs: from 9 s (8 atoms, 128 k-points, light settings) to 2.0 min (16 atoms, 64 k-points, spin-polarised, light settings) on 4 vCPUs, summing to 11 min.", "r²SCAN single point, 14 runs (spin-polarised): from 17 s to 54 s (both of those: 16 atoms, 98 k-points, light settings) on 16 vCPUs (AMD EPYC), summing to 6.9 min.", "r²SCAN relaxation, 2 runs (8 atoms, 144 k-points, spin-polarised, 5 steps): 20 to 25 s each on 16 vCPUs (AMD EPYC).", "r²SCAN single point, 4 runs (16 atoms, 81 k-points, spin-polarised, light settings): 27 to 34 s each on 16 vCPUs (AMD EPYC), summing to 2.1 min.", "r²SCAN single point with band energies (8 atoms, 507 k-points, bands at 100 k-points, spin-polarised): 40 s on 16 vCPUs (AMD EPYC).", "Together these used 3.5 vCPU-hours."]}}